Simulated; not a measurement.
{"material": "amorphous In₅₆Hf₁₈Al₁₅Sn₁₁ oxide", "family": "amorphous oxide semiconductors", "design": {"base": "In", "second": "Hf", "second_percent": 18, "third": "Al", "third_percent": 15, "fourth": "Sn", "fourth_percent": 11}, "nominal_atomic_percent": {"Al": 5.67, "Hf": 6.81, "In": 21.17, "O": 62.19, "Sn": 4.16}, "method": "One cell of this glass, which learned potentials quenched from the melt and DFT then relaxed. One cell's values scatter about the glass's. Springs kept the hot anions from pairing. So fast a quench leaves more disorder than a real glass has, and the composition may really crystallise or unmix. VASP then calculated the cells in r²SCAN+rVV10 at one k-point, without spin. A cell counts as relaxed if no force is over 0.15 eV/Å. A learned potential proposes how the ions follow a strain or a field, and directions in which it slides are pinned. That can leave one cell's modulus a fifth too high. The moduli are Voigt's averages, an upper bound. Neighbours are counted within 1.32 times the cation's usual distance to its three nearest anions, and their means are over the cations. The mean bond length averages each kind of bond's median. The formation energy is from the elements' crystals and molecules, whose runs had their own cutoff and k-meshes, with no correction. The electrons' responses are plain r²SCAN's. The spectrum is of independent electrons on a finer mesh, with the empty bands raised by HSE06's shift. Tauc's line is fitted where α is 30,000 to 200,000 per cm, and no gap is given where it ends well below the cells' lowest transitions. The index is at 633 nm, from ε∞ in a finite field, with that spectrum's dispersion.", "check_against_measurements": {"summary": "Against measurements on dense films and bulk glasses of oxides and oxynitrides, this method's mean error, and its root-mean-square error in a change, were: density 1% low and 5% (45 cases); Young's modulus 18% low and 21% (29 cases); index 1% high and 3% (34 cases); dielectric constant κ 3% low and 37% (76 cases); Tauc gap 13% low and 23% (31 cases, and 1 with no value). Over amorphous materials of all sorts, they were 1% high and 2% for 50 bond lengths, and 1% high and 13% for 53 coordination numbers. No formation energy or thermal conductivity was compared.", "properties": {"density": {"bar": "met", "least_change_taken_as_resolved": "12%"}, "Young's modulus": {"bar": "missed, with an error in a change of 21% (23% among films), against a bar of 11% and 64% for predicting no change", "least_change_taken_as_resolved": "26%"}, "refractive index": {"bar": "missed, with an error in a change of 4.1% among films, against a bar of 3.5% and 19% for predicting no change", "least_change_taken_as_resolved": "7%"}, "dielectric constant κ": {"bar": "missed, with an error in a change of 37% (45% among films), against a bar of 15% and 90% for predicting no change", "least_change_taken_as_resolved": "57%"}, "mean bond length": {"bar": "missed, with an error in a change of 2.7% among films, against a bar of 2% and 22% for predicting no change", "least_change_taken_as_resolved": "4%"}, "mean coordination number": {"bar": "missed, with an error in a change of 13% (15% among films), against a bar of 10% and 69% for predicting no change", "least_change_taken_as_resolved": "17%"}}}, "atoms_in_the_cell": {"Al": 6, "Hf": 7, "In": 20, "O": 61, "Sn": 4}, "density_g_per_cm3": 6.851, "youngs_modulus_gpa": 132.24, "mean_coordination": 5.595, "mean_bond_length_angstrom": 2.08, "formation_energy_ev_per_atom": -2.42, "static_dielectric_constant": 15.826, "refractive_index": 2.005, "bulk_modulus_gpa": 117.815, "shear_modulus_gpa": 50.361, "electronic_dielectric_constant": 3.877, "hse06_gap_between_levels_at_gamma_ev": 3.106, "failures": [], "structure_from_the_learned_potential": {"cubic_cell_side_angstrom": 10.784, "positions_angstrom": {"Al": [[10.472, 3.975, 2.631], [7.442, 6.91, 0.572], [2.916, 5.747, 7.26], [8.402, 9.424, 6.92], [4.427, 9.509, 7.434], [3.697, 3.085, 5.884]], "Hf": [[5.072, 5.32, 3.127], [8.845, 1.638, 9.019], [8.624, 4.074, 6.441], [1.321, 10.398, 2.092], [0.959, 1.911, 10.591], [10.662, 9.22, 4.962], [4.763, 8.485, 1.449]], "In": [[6.604, 9.733, 9.481], [7.249, 9.605, 4.06], [8.765, 1.256, 1.455], [2.895, 7.913, 4.519], [6.294, 6.916, 6.512], [6.316, 2.231, 3.61], [9.732, 9.454, 10.296], [4.103, 0.775, 0.817], [6.402, 3.778, 0.175], [2.746, 2.895, 3.18], [3.876, 1.94, 8.811], [8.051, 6.215, 3.593], [0.543, 5.628, 5.143], [0.831, 3.137, 7.485], [9.718, 4.653, 10.633], [10.38, 7.389, 2.092], [9.385, 1.425, 4.622], [6.459, 1.525, 6.868], [9.556, 6.871, 8.0], [4.745, 6.881, 9.295]], "O": [[7.751, 2.962, 7.992], [4.328, 3.955, 4.464], [2.407, 3.27, 9.906], [2.475, 4.135, 6.653], [10.522, 5.013, 7.045], [10.661, 0.619, 9.04], [1.065, 4.137, 3.728], [7.548, 2.734, 5.273], [5.15, 2.181, 10.449], [8.831, 7.973, 0.74], [8.423, 8.692, 8.632], [7.67, 0.651, 3.059], [10.434, 3.08, 9.257], [10.619, 10.654, 3.472], [2.238, 9.825, 3.914], [2.996, 9.144, 8.312], [10.013, 2.475, 6.331], [0.524, 8.796, 9.074], [8.859, 8.161, 3.584], [2.014, 1.528, 1.713], [3.948, 7.016, 2.988], [2.139, 6.701, 6.016], [5.604, 8.364, 8.093], [0.257, 3.462, 1.01], [0.701, 7.487, 3.955], [10.479, 6.375, 9.73], [7.922, 0.252, 7.734], [2.49, 6.041, 8.97], [4.496, 1.426, 2.792], [7.887, 5.796, 7.257], [7.749, 5.381, 10.548], [9.677, 8.136, 6.395], [4.827, 5.08, 10.35], [8.921, 10.359, 5.411], [4.072, 9.287, 5.726], [0.857, 10.076, 6.359], [10.593, 0.448, 0.816], [9.311, 5.01, 4.696], [4.626, 6.016, 7.328], [9.574, 5.454, 2.084], [3.203, 9.774, 1.588], [3.476, 7.598, 0.047], [5.826, 0.671, 5.061], [5.325, 9.416, 3.239], [8.301, 2.715, 10.781], [4.837, 2.796, 7.15], [6.396, 3.88, 2.329], [5.158, 0.212, 8.117], [9.447, 2.611, 2.961], [7.028, 8.752, 5.96], [6.15, 7.807, 10.624], [2.478, 0.596, 10.069], [8.193, 0.14, 10.402], [5.512, 10.106, 0.43], [2.157, 1.526, 7.641], [6.531, 6.643, 2.097], [1.439, 6.022, 0.838], [6.3, 5.904, 4.678], [3.006, 1.712, 4.959], [3.624, 4.304, 1.918], [0.714, 8.734, 0.981]], "Sn": [[2.916, 4.885, 0.151], [1.505, 10.426, 8.188], [1.526, 7.46, 10.182], [4.063, 0.001, 4.307]]}}, "structure_relaxed_by_dft": {"cubic_cell_side_angstrom": 10.773, "positions_angstrom": {"Al": [[10.471, 3.962, 2.626], [7.445, 6.909, 0.566], [2.911, 5.735, 7.254], [8.384, 9.411, 6.916], [4.406, 9.491, 7.434], [3.697, 3.089, 5.874]], "Hf": [[5.076, 5.314, 3.106], [8.831, 1.64, 9.011], [8.594, 4.079, 6.435], [1.336, 10.387, 2.08], [0.97, 1.914, 10.578], [10.624, 9.192, 4.933], [4.774, 8.463, 1.453]], "In": [[6.597, 9.727, 9.471], [7.243, 9.606, 4.055], [8.765, 1.237, 1.459], [2.893, 7.91, 4.505], [6.274, 6.909, 6.497], [6.301, 2.241, 3.606], [9.723, 9.441, 10.297], [4.118, 0.773, 0.815], [6.41, 3.772, 0.146], [2.731, 2.881, 3.184], [3.868, 1.931, 8.795], [8.054, 6.241, 3.593], [0.533, 5.625, 5.15], [0.823, 3.139, 7.488], [9.712, 4.653, 10.626], [10.436, 7.333, 2.057], [9.397, 1.428, 4.628], [6.448, 1.52, 6.861], [9.539, 6.867, 8.006], [4.756, 6.855, 9.29]], "O": [[7.726, 2.962, 7.994], [4.348, 3.944, 4.458], [2.408, 3.278, 9.886], [2.468, 4.128, 6.641], [10.499, 5.011, 7.05], [10.647, 0.618, 9.021], [1.057, 4.126, 3.743], [7.539, 2.737, 5.261], [5.155, 2.183, 10.423], [8.842, 7.954, 0.754], [8.404, 8.678, 8.631], [7.645, 0.658, 3.05], [10.413, 3.078, 9.26], [10.605, 10.647, 3.462], [2.238, 9.824, 3.898], [2.976, 9.128, 8.326], [9.984, 2.471, 6.358], [0.501, 8.779, 9.04], [8.88, 8.176, 3.582], [2.003, 1.531, 1.712], [3.953, 7.016, 2.969], [2.145, 6.693, 6.006], [5.587, 8.35, 8.083], [0.293, 3.474, 1.01], [0.706, 7.476, 3.944], [10.483, 6.37, 9.728], [7.902, 0.242, 7.736], [2.483, 6.031, 8.963], [4.487, 1.431, 2.789], [7.863, 5.791, 7.265], [7.743, 5.388, 10.517], [9.664, 8.126, 6.394], [4.82, 5.086, 10.39], [8.91, 10.354, 5.412], [4.058, 9.275, 5.726], [0.872, 10.039, 6.325], [10.592, 0.446, 0.801], [9.292, 5.019, 4.702], [4.625, 5.984, 7.328], [9.559, 5.43, 2.084], [3.211, 9.755, 1.586], [3.482, 7.588, 0.048], [5.818, 0.67, 5.057], [5.316, 9.405, 3.24], [8.307, 2.715, 0.008], [4.833, 2.801, 7.145], [6.386, 3.884, 2.306], [5.133, 0.209, 8.103], [9.457, 2.596, 2.954], [7.016, 8.74, 5.948], [6.147, 7.806, 10.616], [2.484, 0.596, 10.075], [8.186, 0.143, 10.393], [5.532, 10.101, 0.444], [2.138, 1.518, 7.638], [6.527, 6.654, 2.092], [1.425, 6.056, 0.851], [6.296, 5.883, 4.671], [3.005, 1.706, 4.968], [3.583, 4.317, 1.942], [0.719, 8.739, 0.954]], "Sn": [[2.894, 4.886, 0.167], [1.481, 10.409, 8.158], [1.54, 7.476, 10.152], [4.059, 0.001, 4.301]]}}, "run_times": ["melt and quench on the learned potential PET-MAD-S 1.6 (with VASP's single points, to correct its pressure), 6 runs (98 to 103 atoms): 2,595 to 11,255 s each on 16 vCPUs (AMD EPYC, Intel Xeon).", "r²SCAN+rVV10 relaxation in VASP, 6 runs (98 to 103 atoms): 611 to 6,305 s each on 16 vCPUs (AMD EPYC, Intel Xeon).", "r²SCAN response to a field in VASP, 4 runs (98 to 103 atoms): 1,454 to 2,231 s each on 16 vCPUs (AMD EPYC).", "r²SCAN+rVV10 force constants in VASP, 4 runs (98 to 103 atoms): 737 to 1,253 s each on 16 vCPUs (AMD EPYC).", "r²SCAN+rVV10 elastic constants in VASP, 6 runs (98 to 103 atoms): 1,120 to 1,884 s each on 16 vCPUs (AMD EPYC, Intel Xeon).", "HSE06 levels in VASP, 4 runs (98 to 103 atoms): 311 to 402 s each on 16 vCPUs (AMD EPYC).", "r²SCAN optical spectrum in VASP, 4 runs (98 to 103 atoms): 1,322 to 2,873 s each on 16 vCPUs (AMD EPYC, Intel Xeon)."]}